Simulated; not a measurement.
{"formula": "La2WO6", "space_group": "P2_12_12_1", "property": "band gap", "method": {"name": "HSE06, without phonons or spin–orbit coupling, but for the values that name the coupling", "program": "dft"}, "notes": ["The change that spin–orbit coupling makes to the gap is from HSE06 made self-consistent with it.", "The remaining notes are on the crystal's structure and ground state.", "A crystal with this formula and space group has been made, but this one began from another, predicted structure, and needn't have the same arrangement of atoms."], "caution": "The crystal's structure or ground state is in some doubt; see the notes after the results.", "structure": {"cell": {"a": 5.468, "b": 9.042, "c": 21.733}, "sites": [["La", "4a", 0.0032, 0.239, 0.2993], ["La", "4a", 0.0362, 0.7493, 0.9326], ["La", "4a", 0.0326, 0.0865, 0.0653], ["La", "4a", 0.071, 0.113, 0.8357], ["W", "4a", 0.0108, 0.4876, 0.8123], ["W", "4a", 0.0574, 0.482, 0.0576], ["O", "4a", 0.1036, 0.823, 0.4032], ["O", "4a", 0.124, 0.843, 0.6345], ["O", "4a", 0.1691, 0.628, 0.7573], ["O", "4a", 0.18, 0.1016, 0.3808], ["O", "4a", 0.2067, 0.1274, 0.6419], ["O", "4a", 0.1894, 0.0434, 0.4976], ["O", "4a", 0.2136, 0.3363, 0.7815], ["O", "4a", 0.2297, 0.3327, 0.0199], ["O", "4a", 0.2415, 0.982, 0.7477], ["O", "4a", 0.2661, 0.6122, 0.0047], ["O", "4a", 0.2295, 0.454, 0.6199], ["O", "4a", 0.2595, 0.5589, 0.8702]], "relaxed_in": "r²SCAN", "starting_structure": "a calculated one from the Alexandria database"}, "values": {"band_gap_eV": 4.71, "gap_type": "direct", "valence_top_at": "Γ", "conduction_bottom_at": "Γ", "least_direct_gap_eV": 4.71, "band_gap_with_spin_orbit_eV": 4.66, "least_direct_gap_with_spin_orbit_eV": 4.66}, "ground_state": {"method": "r²SCAN", "program": "dft", "energy_above_hull_meV_per_atom": 16, "band_gap_eV": 3.66, "band_gap_with_spin_orbit_eV": 3.6, "magnetic_order": "none"}, "notes_on_the_results": {"notes": ["The remaining notes are on the crystal's structure and ground state.", "The crystal lies 16 meV per atom above another structure of this formula, one from the Materials Project in space group P2_12_12_1 too but with its atoms arranged differently."], "on_the_method": {"known_error": "In our tests on 35 oxides of early transition metals to which it gave over 4 eV, HSE06's gap was always wider than the measured one, mostly an edge of absorption, by 1.0 eV on average."}}, "run_times": {"this_property": ["HSE06 single point with band energies (72 atoms, 6 k-points, bands at 7 k-points): 2.0 min on 32 vCPUs (Intel Xeon).", "HSE06 single point (72 atoms, 6 k-points): 71 s on 32 vCPUs (Intel Xeon).", "HSE06+SOC single point (72 atoms, 6 k-points): 8.0 min on 32 vCPUs (Intel Xeon).", "Together these used 6.0 vCPU-hours."]}}